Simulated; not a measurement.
{"material": "amorphous SiO₂/largely crystalline HfO₂ with an oxide layer of 50% Pr and 50% Ti, at 3.6×10¹⁴ cations/cm²", "family": "thinner and thicker dipole layers between amorphous silica and largely crystalline hafnia", "design": {"dopant": "Pr", "codopant": "Ti", "share": 50, "cations": 4}, "added_cations_1e14_per_cm2": {"Pr": 1.81, "Ti": 1.81}, "method": "Learned potentials made this structure. NEP89 quenched the two films, and PET-MAD relaxed them, and then, with every mass set to 25 u, melted the middle of the stack at 5000 K, held it at 3200 K for 4.5 ps, cooled it to 1400 K in 9 ps and then to 100 K, and relaxed it. r²SCAN in our DFT code at 500 eV (PAW, Γ point, dipole correction) then relaxed it for up to 12 steps, towards 0.12 eV/Å. Atoms tagged 0 stayed where the potentials put them, and those tagged 2 moved as one body. The undoped stacks' and crystalline oxides' values were calculated beforehand in our DFT code, with the same PAW files. A threshold shift is the vacuum step of a blank, which is the same stack with a layer of HfO₂, less this stack's. The learned potential is poor for open 4f shells, so it melted La in place of Pr, and only the DFT relaxation tells the two apart. There Pr is trivalent, with its 4f electrons held in the core, so their levels are left out of the gap. The blank's layer has as many cations as this one. What HSE06 adds to the blank is taken from a blank with eight. No cell was tested for whether bonds still join the silica to the hafnia.", "check_against_measurements": "At this dose the method failed its check. With La, Al and Y, mean shifts from the blank were 0.165 V off, where predicting no shift gives 0.166, though the three came out in the measured order. From the stack with no layer, which wasn't the check's zero, they were 0.05 V off. The measured values were interpolated or scaled from other doses, and the other elements and quantities are unchecked at this one. No measured shift was compared for Pr. Measured with Ti alone, in other stacks: about +0.25 V for 1 nm of its oxide (Maeng et al., Applied Physics Letters 96, 082905, 2010).", "limits": "There is no silicon channel, gate metal or fixed charge, and the layer was put at the interface by hand. The potentials have no explicit long-range electrostatics. PET-MAD's energies favour large dipoles more than r²SCAN's do, so it probably exaggerates differences between layers. The slab's free faces can set its gap. The melt's height is fixed by an assumed volume for each oxide, which the added thickness mostly repeats.", "note": "This is one small glass. Its step scatters from glass to glass by 0.6 to 1.2 V, depending on the layer, so only the mean of many is a prediction. A state's shares are as our DFT code divides it among the atoms, and another division would give other shares.", "caution": "Some of these results are doubtful; see the notes after them.", "zero_of_the_shifts": "The blank only adds HfO₂ to HfO₂, which should shift nothing, yet its vacuum step lies 0.21 ± 0.05 V from that of the stack with no layer, for an unknown cause. So the zero of these shifts is unsure by about that much, and those from the blank were mostly more negative than the measured ones.", "threshold_shift_of_all_cells_V": {"mean": -0.266, "standard_error": 0.067, "cells": 128, "mean_from_the_stack_with_no_layer": -0.053}, "r2SCAN": {"vacuum_step_hafnia_less_silica_eV": -1.595, "slab_gap_eV": 3.514, "highest_filled_state_shares": {"O": 0.95, "Si": 0.0, "Hf": 0.05, "Ti": 0.0, "Pr": 0.0}, "lowest_empty_state_shares": {"O": 0.26, "Si": 0.0, "Hf": 0.1, "Ti": 0.64, "Pr": 0.01}, "threshold_shift_V": -0.223, "largest_force_left_eV_per_angstrom": 0.413, "dopants": {"Pr": {"effective_coordination_number": 5.46, "oxygen_bond_angstrom": 2.407, "share_of_its_oxygens_on_Si": 0.18, "share_of_its_oxygens_on_Hf": 1.0}, "Ti": {"effective_coordination_number": 4.51, "oxygen_bond_angstrom": 1.882, "share_of_its_oxygens_on_Si": 0.2, "share_of_its_oxygens_on_Hf": 0.9}}, "Si_O_Si_bridges": 44, "oxygens_on_one_Si": 8, "O_O_bonds": 0}, "structure_from_the_learned_potentials": {"cell_angstrom": [10.5, 10.5, 28.0], "elements": "O O O Si O O Si Si O O O O O O Si O O Si Si O O O Si O O Si Si Si Si O O O Si Si O O O O O O O O O Si O Si O O O O O O Si Si Si O Si O Si O Si O O Si O Si Si O O O O O O O Hf Hf O O O Hf O O O Hf O Hf Hf O O O O Hf O Hf O O Hf O Hf O Hf O O Hf O Hf O O O O O O Hf O O O O Hf Hf Hf O O O O O Hf O Hf O O O Hf Hf Hf O O Hf O Hf O O O O O Ti Pr O O Ti O O Pr O O O", "tags": "01010100010011000111100111110000001010000111001100110011100000001111001121211112211112222111111121111222212212222111221122211112121121122122112111111111111", "positions_angstrom": [[1.491, 1.993, 8.881], [2.13, 4.132, 10.306], [9.067, 2.102, 5.375], [5.299, 5.738, 13.095], [9.126, 8.83, 7.533], [2.308, 5.825, 12.212], [10.117, 4.784, 8.257], [3.852, 3.66, 6.544], [1.049, 8.034, 7.6], [5.512, 8.469, 9.839], [8.272, 7.332, 5.532], [5.706, 0.946, 8.102], [7.347, 2.148, 9.814], [0.275, 10.16, 9.028], [5.2, 6.271, 7.159], [8.322, 10.027, 5.338], [3.523, 3.583, 8.104], [0.65, 0.975, 9.878], [1.908, 4.306, 11.897], [0.353, 4.102, 12.24], [10.302, 8.828, 12.271], [2.605, 4.09, 5.632], [10.39, 8.672, 8.535], [1.598, 0.533, 11.112], [7.871, 8.266, 11.447], [8.367, 2.18, 11.085], [6.592, 9.097, 10.844], [9.643, 4.761, 11.388], [1.323, 4.971, 6.006], [8.034, 4.657, 5.729], [4.728, 7.453, 6.153], [4.507, 6.543, 8.606], [7.152, 0.854, 8.853], [3.943, 8.838, 6.449], [2.973, 7.781, 10.389], [4.949, 4.838, 6.454], [10.031, 4.809, 9.83], [9.481, 3.463, 7.553], [6.614, 1.457, 5.656], [8.233, 0.871, 7.634], [0.058, 4.29, 5.267], [7.364, 10.125, 9.854], [2.802, 3.193, 12.716], [4.112, 7.959, 9.246], [1.112, 4.947, 7.634], [1.286, 8.006, 5.987], [9.825, 1.69, 10.508], [3.966, 2.434, 10.503], [4.82, 10.1, 6.022], [6.773, 6.34, 7.42], [8.401, 3.758, 11.565], [10.022, 7.786, 9.833], [9.26, 3.594, 5.936], [5.319, 1.043, 6.512], [2.795, 2.959, 9.408], [2.636, 8.223, 12.957], [4.322, 2.908, 12.058], [9.29, 6.03, 7.617], [9.034, 8.709, 5.908], [0.013, 8.662, 5.259], [8.076, 6.075, 6.536], [2.578, 8.879, 5.598], [1.52, 6.485, 5.509], [8.101, 0.973, 6.011], [6.855, 5.973, 13.386], [3.162, 7.16, 11.893], [9.437, 7.809, 11.339], [9.419, 6.278, 11.903], [3.565, 8.89, 8.028], [4.25, 2.17, 6.116], [5.766, 9.608, 12.121], [7.882, 1.36, 12.372], [6.812, 5.387, 22.035], [7.953, 3.919, 14.935], [4.1, 5.624, 22.135], [1.273, 8.339, 17.78], [4.772, 8.594, 14.836], [0.939, 10.163, 18.702], [1.011, 3.619, 15.06], [4.216, 1.721, 22.174], [8.124, 0.272, 22.177], [8.793, 1.562, 14.739], [2.892, 5.146, 16.501], [9.797, 0.888, 18.188], [9.911, 7.327, 18.075], [6.881, 7.314, 21.348], [1.318, 3.58, 20.566], [5.178, 7.337, 22.568], [10.397, 3.504, 22.154], [3.148, 9.122, 17.136], [1.616, 7.264, 16.037], [9.628, 2.982, 15.792], [10.317, 4.579, 17.186], [1.648, 9.923, 12.727], [8.261, 1.243, 19.741], [7.552, 3.961, 19.002], [9.474, 9.094, 21.97], [10.415, 5.115, 20.083], [3.786, 5.078, 18.33], [6.528, 8.64, 17.706], [6.875, 2.18, 14.217], [7.94, 8.072, 22.741], [8.227, 6.197, 20.204], [9.09, 5.124, 21.728], [5.607, 1.971, 20.741], [4.746, 9.118, 18.388], [2.63, 2.131, 21.093], [4.81, 5.411, 20.32], [9.352, 9.879, 16.986], [2.246, 5.037, 21.572], [2.894, 0.013, 22.334], [8.399, 9.028, 20.259], [6.302, 3.893, 20.586], [5.181, 1.928, 13.002], [7.878, 6.09, 16.885], [5.739, 0.474, 18.588], [10.173, 6.784, 22.214], [4.089, 8.951, 21.804], [8.187, 5.962, 14.844], [3.698, 7.181, 15.822], [4.547, 3.671, 22.649], [5.408, 0.032, 22.294], [7.935, 3.311, 21.633], [3.289, 0.221, 13.74], [8.261, 8.021, 15.119], [8.946, 5.405, 18.461], [5.121, 3.6, 18.49], [9.301, 1.816, 21.511], [4.738, 6.862, 12.052], [0.122, 0.366, 22.122], [4.502, 6.949, 17.663], [6.464, 2.246, 17.829], [6.744, 0.131, 20.669], [8.28, 8.221, 17.105], [0.475, 1.725, 16.797], [2.793, 7.364, 22.03], [1.603, 0.235, 20.601], [10.151, 5.813, 14.808], [1.209, 6.842, 20.823], [5.714, 8.785, 20.401], [0.26, 1.845, 19.947], [8.477, 2.243, 17.316], [0.751, 8.81, 20.937], [3.359, 9.588, 19.972], [1.009, 5.295, 15.934], [8.815, 9.984, 13.902], [4.446, 5.865, 14.466], [6.545, 0.183, 14.538], [5.038, 9.986, 13.759], [2.258, 4.059, 18.938], [5.88, 2.326, 15.988], [2.241, 1.69, 15.25], [2.047, 7.016, 18.994], [0.694, 0.292, 14.191], [5.095, 4.334, 12.248]]}, "structure_after_r2SCAN": {"cell_angstrom": [10.5, 10.5, 28.0], "elements": "O O O Si O O Si Si O O O O O O Si O O Si Si O O O Si O O Si Si Si Si O O O Si Si O O O O O O O O O Si O Si O O O O O O Si Si Si O Si O Si O Si O O Si O Si Si O O O O O O O Hf Hf O O O Hf O O O Hf O Hf Hf O O O O Hf O Hf O O Hf O Hf O Hf O O Hf O Hf O O O O O O Hf O O O O Hf Hf Hf O O O O O Hf O Hf O O O Hf Hf Hf O O Hf O Hf O O O O O Ti Pr O O Ti O O Pr O O O", "tags": "01010100010011000111100111110000001010000111001100110011100000001111001121211112211112222111111121111222212212222111221122211112121121122122112111111111111", "positions_angstrom": [[1.491, 1.993, 8.881], [2.117, 4.156, 10.27], [9.067, 2.102, 5.375], [5.319, 5.676, 12.874], [9.126, 8.83, 7.533], [2.038, 5.872, 12.153], [10.117, 4.784, 8.257], [3.852, 3.66, 6.544], [1.049, 8.034, 7.6], [5.484, 8.462, 9.872], [8.272, 7.332, 5.532], [5.706, 0.946, 8.102], [7.358, 2.208, 9.71], [0.277, 10.155, 9.034], [5.2, 6.271, 7.159], [8.322, 10.027, 5.338], [3.523, 3.583, 8.104], [0.654, 0.968, 9.881], [1.848, 4.301, 11.854], [0.309, 3.999, 12.192], [10.338, 8.784, 12.25], [2.605, 4.09, 5.632], [10.39, 8.672, 8.535], [1.573, 0.524, 11.14], [7.914, 8.277, 11.37], [8.348, 2.184, 10.99], [6.602, 9.084, 10.837], [9.614, 4.734, 11.379], [1.323, 4.971, 6.006], [8.034, 4.657, 5.729], [4.728, 7.453, 6.153], [4.507, 6.543, 8.606], [7.152, 0.854, 8.853], [3.943, 8.838, 6.449], [2.9, 7.848, 10.373], [4.949, 4.838, 6.454], [10.01, 4.793, 9.828], [9.481, 3.463, 7.553], [6.614, 1.457, 5.656], [8.233, 0.871, 7.634], [0.058, 4.29, 5.267], [7.338, 10.132, 9.846], [2.842, 3.283, 12.658], [4.091, 7.958, 9.251], [1.112, 4.947, 7.634], [1.286, 8.006, 5.987], [9.82, 1.694, 10.476], [3.952, 2.45, 10.451], [4.82, 10.1, 6.022], [6.773, 6.34, 7.42], [8.361, 3.738, 11.549], [10.06, 7.75, 9.816], [9.26, 3.594, 5.936], [5.319, 1.043, 6.512], [2.774, 2.97, 9.384], [2.781, 8.12, 13.001], [4.295, 2.807, 12.02], [9.29, 6.03, 7.617], [9.034, 8.709, 5.908], [0.013, 8.662, 5.259], [8.076, 6.075, 6.536], [2.578, 8.879, 5.598], [1.52, 6.485, 5.509], [8.101, 0.973, 6.011], [6.834, 6.139, 12.916], [3.068, 7.068, 11.805], [9.46, 7.789, 11.314], [9.403, 6.256, 11.897], [3.565, 8.89, 8.028], [4.25, 2.17, 6.116], [5.807, 9.52, 12.155], [7.728, 1.296, 12.152], [6.485, 5.71, 21.564], [7.64, 4.158, 14.696], [3.773, 5.947, 21.664], [0.955, 8.642, 17.281], [4.808, 8.887, 14.839], [0.572, 10.44, 18.262], [1.126, 3.73, 15.012], [3.89, 2.044, 21.704], [7.797, 0.595, 21.706], [8.811, 1.974, 14.227], [2.81, 5.479, 16.06], [9.407, 1.118, 17.754], [9.609, 7.632, 17.648], [6.554, 7.637, 20.878], [0.991, 3.903, 20.095], [4.851, 7.66, 22.097], [10.071, 3.827, 21.683], [2.745, 9.686, 16.658], [1.366, 7.476, 15.618], [9.494, 3.347, 15.396], [10.128, 4.786, 16.965], [1.679, 9.86, 12.725], [7.913, 1.572, 19.279], [7.264, 4.248, 18.541], [9.147, 9.417, 21.499], [10.108, 5.452, 19.65], [3.538, 5.441, 17.927], [6.284, 8.931, 17.39], [6.78, 2.414, 13.907], [7.613, 8.395, 22.271], [7.9, 6.52, 19.733], [8.763, 5.447, 21.258], [5.28, 2.294, 20.271], [4.427, 9.445, 17.887], [2.304, 2.454, 20.622], [4.483, 5.734, 19.849], [9.082, 10.122, 16.436], [1.919, 5.36, 21.101], [2.568, 0.336, 21.863], [8.072, 9.351, 19.789], [5.975, 4.216, 20.116], [5.089, 1.646, 12.788], [7.613, 6.358, 16.455], [5.407, 0.804, 18.092], [9.846, 7.107, 21.744], [3.762, 9.274, 21.333], [8.064, 6.15, 14.447], [3.48, 7.431, 15.289], [4.22, 3.994, 22.178], [5.081, 0.355, 21.824], [7.608, 3.634, 21.162], [3.212, 0.235, 13.686], [8.161, 8.176, 14.686], [8.666, 5.689, 18.029], [4.832, 3.935, 18.041], [8.974, 2.139, 21.04], [4.538, 6.426, 11.66], [-0.205, 0.689, 21.651], [4.124, 7.387, 17.243], [6.177, 2.564, 17.354], [6.417, 0.454, 20.198], [7.974, 8.468, 16.668], [0.156, 1.985, 16.508], [2.466, 7.687, 21.559], [1.276, 0.558, 20.13], [9.933, 5.521, 14.547], [0.883, 7.164, 20.352], [5.388, 9.108, 19.93], [-0.078, 2.168, 19.476], [8.154, 2.46, 16.794], [0.425, 9.133, 20.467], [3.046, 9.923, 19.497], [0.938, 5.395, 15.732], [8.827, 10.224, 13.73], [4.512, 6.08, 14.212], [6.608, 0.424, 14.468], [5.099, 10.227, 13.686], [1.983, 4.425, 18.477], [5.526, 2.565, 15.542], [2.117, 1.513, 15.37], [1.729, 7.354, 18.528], [0.645, 0.191, 14.145], [5.35, 4.034, 12.493]]}, "notes_on_the_results": {"known_limit": "Where our DFT code holds a lanthanide's 4f shell in the core, it uses pslibrary's PAW files with an added f projector. That projector was set by agreement with VASP, so a repeat in VASP isn't wholly independent. "}, "run_times": ["melt and quench of 2 cells with the learned potential PET-MAD, 64 runs (155 atoms): 2,982 to 7,378 s each on 4 vCPUs (AMD EPYC, Intel Xeon).", "r²SCAN relaxation in our DFT code, 128 runs (155 atoms): 131 to 1,157 s each on 16 vCPUs (AMD EPYC, Intel Xeon).", "HSE06 single point in our DFT code, 4 runs (155 atoms): 582 to 663 s each on 16 vCPUs (AMD EPYC)."]}